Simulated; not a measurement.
{"formula": "Sr2MnSnO6", "space_group": "Fm-3m", "property": "band gap and magnetic moments under pressure", "method": {"name": "r²SCAN+U (U = 1.7 eV on Mn), from cells of slightly less and more volume with the shape and atoms relaxed, at 0 K", "program": "dft", "known_error": "In our tests of r²SCAN on nine mostly stiff crystals without moments, the gap's dE/d ln V was on average 1.0 eV from the measured one and its dE/dP 7 meV per GPa, though a soft crystal's error per GPa can be many times that, and those tests say nothing of a magnet's slopes."}, "notes": ["The slopes leave out spin–orbit coupling, which can change them.", "The remaining notes are on the crystal's structure and ground state.", "In our tests on oxides, the gap in r²SCAN with a U missed measured ones by 0.5 eV on average, and was about as often too wide as too narrow.", "r²SCAN+U can choose the wrong magnetic order, or give one to a crystal that really has none."], "caution": "Some of these results are doubtful; see the notes after them.", "values": {"gap_slope_with_pressure_meV_per_GPa": 45.6, "gap_slope_with_log_volume_eV": -8.01, "least_direct_gap_slope_with_log_volume_eV": -8.22, "log_moment_slope_with_log_volume": 0.46, "hydrostatic_bulk_modulus_GPa": 176}, "structure": {"cell": {"a": 7.855}, "sites": [["Sr", "8c", 0.25, 0.25, 0.25], ["Mn", "4a", 0, 0, 0], ["Sn", "4b", 0.5, 0.5, 0.5], ["O", "24e", 0.2416, 0, 0]], "relaxed_in": "r²SCAN+U (U = 1.7 eV on Mn)", "starting_structure": "a calculated one from the Materials Project"}, "ground_state": {"method": "r²SCAN+U", "program": "dft", "energy_above_hull_meV_per_atom": 41, "band_gap_eV": 1.06, "band_gap_with_spin_orbit_eV": 1.06, "magnetic_order": "antiferromagnetic"}, "notes_on_the_results": {"notes": ["With 2% less and more volume (steps of 0.02 in ln V), and the shape and atoms relaxed, in the same magnetic order, the pressure changes by +3.68 and −3.35 GPa, which is a bulk modulus of 176 GPa.", "The r²SCAN+U gap changes by +162 meV when squeezed and by −158 meV when stretched, so dE/d ln V is −8.01 eV and dE/dP is 45.6 meV per GPa.", "The least direct gap changes by +166 meV when squeezed and by −162 meV when stretched, so its dE/d ln V is −8.22 eV and its dE/dP is 46.7 meV per GPa.", "The integral of the spin density's size, which is 0.34 μB per atom, changes by −0.88% when squeezed and by +0.98% when stretched, so d ln m/d ln V is 0.46.", "A small strain leads to a lower energy, so the structure may be unstable, and these results are for it with its symmetry kept."]}, "run_times": {"this_property": ["r²SCAN+U relaxation in a fixed cell, 5 runs (20 atoms, 150 k-points, spin-polarised): from 9 s (2 steps) to 29 s (3 steps) on 16 vCPUs, summing to 92 s.", "r²SCAN+U single point with band energies, 3 runs (20 atoms, 150 k-points, bands at 27 k-points, spin-polarised): 10 to 20 s each on 16 vCPUs, summing to 46 s.", "Together these used 37 vCPU-minutes."]}}